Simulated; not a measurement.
{"property": "core-level binding energies and their shifts (XPS)", "surface": "α-cristobalite SiO₂(101) with 4.9 single silanols per nm²", "species": "What this step leaves on the surface.", "step": "Co-reactant's ligand exchange, on α-cristobalite SiO₂(101) with 4.9 single silanols per nm²: first RuCp₂ binds at O–H and loses Cp as CpH; and in this step H₂ replaces the grafted group's Cp with H, releasing CpH", "equation": "O–Ru(C₅H₅)* + H₂ → O–RuH* + CpH", "notation": "A star marks what is bound to the surface. The atoms before a grafted atom count the surface's hydrogens that its ligands have taken, and it may be bonded to more. Cp is cyclopentadienyl.", "molecules": ["RuCp₂, bis(cyclopentadienyl)ruthenium", "H₂, hydrogen", "CpH, cyclopentadiene"], "structure_from": "r²SCAN+rVV10 in our DFT code relaxed it, after a search with a learned potential. In that functional the step's energy is +2.68 eV, where a negative one is downhill. That doesn't show that the step occurs, and the product may have lower forms.", "series": ["Core levels after a step on α-cristobalite SiO₂(101) with 4.9 single silanols per nm²: first M(C₅H₅)₂ binds at O–H and loses Cp as CpH; and in this step H₂ replaces the grafted group's Cp with H, releasing CpH, changing the central atom M", "Core levels after a step on α-cristobalite SiO₂(101) with 4.9 single silanols per nm²: first RuCp₂ binds at O–H and loses Cp as CpH; and in this step HY replaces the grafted group's Cp with Y, releasing CpH, changing the molecule HY"], "slab": "The slab was cut from the bulk crystal, with two sheets of tetrahedra. Its lowest layers are held at the bulk's places, and their cut bonds are capped with H. Its top was annealed with the learned potential PET-MAD-S 1.6, and r²SCAN+rVV10 then chose among several forms. Here its cell has 64 O, 32 Si, 16 H and Ru in all, on 1.63 nm², which makes 0.61 of the added species per nm².", "definition": "A binding energy is the energy that takes one electron out of that atom's core shell, with the other electrons relaxed and the nuclei held, as in the main line of an X-ray photoelectron spectrum (XPS). It counts from the clean face's vacuum level, with the substrate's own lines held where they are on the clean face, as spectra are aligned in practice. A measured spectrum counts from the sample's Fermi level, and so lies several eV lower, so it's the distances between the lines here, the substrate's included, that compare with one. A shift is this line less the other, so that a positive one is a higher binding energy. Its initial-state part is the change in the depth of the shell's Kohn–Sham level without a hole, and its final-state part is the rest, which is negative where the hole is better screened. Satellites, multiplets and vibrations are left out.", "method": "Plane-wave PAW DFT in VASP 6.6.1, in r²SCAN, HSE06 and PBEsol, all on that one structure, with a cutoff of 450 eV, real-space projectors, Gaussian smearing of 0.05 eV, the Γ point, and the Coulomb kernel cut off across the vacuum. The PAW files are O, Si_GW, H and Ru. Each energy is the difference of two self-consistent total energies, with and without the hole (ΔSCF). The hole is spherical and has no spin, and the rest of the core is frozen. The runs are spin-polarised, with the total moment held at 2 μB. The electron leaves the slab. Our own classical correction turns the thin slab, with a hole in every cell, into a thick solid with one hole. It treats the hole as a charge in a layered dielectric (after Komsa and Pasquarello, Phys. Rev. Lett. 110, 095505, 2013), whose permittivity is the slab's own answer to a field in r²SCAN. With a hole the bands' fillings are held, with few or no empty bands, so VASP's warnings of too few bands and of their order are expected. The energy is minimised until a step gains under 3 meV, or for at most 21 steps (twice, if those still gain over 30), in PBEsol from the ground state's orbitals, and then in each other functional from the last one's. That aims at the state which grows out of the ground state, though where the hole pulls an empty level down, electrons can drift into it. Charges are Bader's, from critic2, and count the hole's own. They're only a rough guide to a shift, since a hole makes its atom's basin swell, and the border between two atoms of one element moves easily. So a species' gain of Bader electrons overstates what the hole draws from the slab, most of all where its atom is bonded to the surface. A bond here is a distance within about 0.4 Å of the sum of two covalent radii.", "scale": "The calculation gives only differences, so each functional is made to match one measured line of each element, which no shift depends on: Ru 3d5/2 at 280 eV from the Fermi level in ruthenium (as given by the X-Ray Data Booklet), with HSE06 made to match r²SCAN on RuCp2 gas instead; O 1s at 539.9 eV in H2O gas (as given by Ozaki et al., 2016); Si 2p3/2 at 107.1 eV in SiH4 gas (our estimate from the 107.3 eV that Ozaki et al., 2016 give for Si 2p, which we take for the doublet's centre). ", "known_errors": "Our lab check was on OH, water and small molecules on oxides, half of them on TiO₂. r²SCAN missed 14 measured shifts between two lines of one element in one sample by 0.30 eV on average, or 11% of their mean size (HSE06 by 0.31 eV and PBEsol by 0.29 eV), and by 1.1 at most, and had the right sign in 14 of the 14 of 0.2 eV or more. It missed 4 distances between lines of unlike elements by 0.34 eV on average, or 0.16% (HSE06 by 0.26 eV and PBEsol by 0.53 eV), and by 0.5 at most. That met our own marks. It had no case like this one, with such a species on this sort of substrate, so these values' errors may be larger. A transition metal's own line in a compound is less sure: r²SCAN missed 6 measured shifts of Ti, Cr, Fe and Co between gases by 0.45 eV on average, or 18% (HSE06 by 0.30 eV). The scale of Ru is set in a metallic crystal, and carries over to other materials less well. On such scales r²SCAN's binding energies of gases were off from measurements by -0.1 to +0.1 eV for Sn, -1.2 to -0.3 eV for Ti, -1.1 to -0.3 eV for Cr, +0.3 to +0.4 eV for Fe and +0.2 to +0.9 eV for Co (at most 0.3%), and no other element was tested. A distance between such a line and another element's has that error too, and shifts between like compounds should be surer. On the molecules by which we chose the PAW files, r²SCAN's shifts differed on average from those of all-electron PySCF, whose whole core relaxes, by 0.34 eV for Ru (5%; 3 molecules; 0.07 eV in the final-state part alone), 0.03 eV for O (2%; 8 molecules; 0.05 eV in the final-state part alone) and 0.18 eV for Si (7%; 6 molecules; 0.11 eV in the final-state part alone). In tests on a few insulators and semiconductors, a line moved by 0.03 eV on average and 0.16 at most with the holes twice as far apart, at the same coverage (21 holes, in PBEsol); by 0.03 eV on average and 0.10 at most with a thicker slab (9 holes, in PBEsol); by 0.01 eV on average and 0.08 at most with a finer k-mesh (15 holes, in PBEsol); by 0.03 eV on average and 0.13 at most with a cutoff of 600 eV and exact projectors (9 holes, in r²SCAN). Between our thin slabs of one compound, the distance of the substrate's own lines from each other varies by up to about 0.4 eV (0.7 in SrTiO₃). No shift of a surface species from a free molecule was checked against measurements, and such a one also has the error of the face's vacuum level. The lines are for this coverage, and include the field of the species in the other cells. In three PBEsol tests outside metals, a quarter of the coverage moved a line by 0.14 to 0.37 eV, or 14 to 27% of the species' change to the vacuum level. A line also depends on its structure: bonds 0.02 Å shorter moved one molecule's Hf 4f by 0.22 eV.", "substrate": {"about": "Its own lines are of a hole on one atom near the clean slab's middle, which is only 4 Å under its outermost atoms, moved by their initial-state shifts to the mean of that element's atoms there.", "binding_energy_eV": {"Si 2p3/2": {"r²SCAN": 108.64, "HSE06": 108.69, "PBEsol": 108.4}, "O 1s": {"r²SCAN": 537.97, "HSE06": 537.95, "PBEsol": 537.94}}, "electronic_permittivity_in_the_slab's_middle_in_r²SCAN": 2.2, "change_of_the_vacuum_level_from_the_clean_face's_in_r²SCAN_eV": 0.14}, "lines": [{"line": "Ru 3d5/2", "atom": "Ru1", "which_is": "Ru in HRu, bonded to H, and to 3 O of the surface", "atoms_like_it_with_itself": 1, "bond_lengths_ang": {"H": [1.58], "surface O": [2.04, 2.19, 2.37]}, "height_over_the_clean_face's_outermost_heavy_atom_ang": 0.0, "doubt": "The atom has a moment, so its measured line is split by the hole's spin, and this is only about the mean of those parts.", "binding_energy_eV": {"r²SCAN": 286.43, "HSE06": 286.59, "PBEsol": 286.01}, "shifts": [{"from": "free RuCp2's Ru bonded to 10 C", "eV": {"r²SCAN": 0.66, "HSE06": 0.83, "PBEsol": 0.3}, "initial-state_part_in_r²SCAN_eV": 0.28, "final-state_part_in_r²SCAN_eV": 0.38}], "in_r²SCAN": {"bader_charge_without_and_with_the_hole_e": [0.77, 0.83], "species'_gain_of_bader_electrons_with_the_hole": 0.63, "moment_without_and_with_the_hole_muB": [1.79, 1.42], "correction_for_the_hole's_images_already_included_eV": 2.04}}, {"line": "O 1s", "atom": "O2", "which_is": "surface O bonded to H and Si, and to Ru of the species", "atoms_like_it_with_itself": 1, "bond_lengths_ang": {"H": [0.97], "Si": [1.67], "species Ru": [2.19]}, "height_over_the_clean_face's_outermost_heavy_atom_ang": -0.3, "binding_energy_eV": {"r²SCAN": 539.44, "HSE06": 539.48, "PBEsol": 539.38}, "shifts": [{"from": "the substrate's own line", "eV": {"r²SCAN": 1.47, "HSE06": 1.53, "PBEsol": 1.44}, "initial-state_part_in_r²SCAN_eV": 1.29, "final-state_part_in_r²SCAN_eV": 0.18}], "in_r²SCAN": {"bader_charge_without_and_with_the_hole_e": [-1.45, -0.87], "correction_for_the_hole's_images_already_included_eV": 2.0}}, {"line": "O 1s", "atom": "O3", "which_is": "surface O bonded to 2 Si, and to Ru of the species", "atoms_like_it_with_itself": 1, "bond_lengths_ang": {"Si": [1.62, 1.66], "species Ru": [2.37]}, "height_over_the_clean_face's_outermost_heavy_atom_ang": -2.1, "binding_energy_eV": {"r²SCAN": 537.89, "HSE06": 537.88, "PBEsol": 537.85}, "shifts": [{"from": "the substrate's own line", "eV": {"r²SCAN": -0.09, "HSE06": -0.08, "PBEsol": -0.09}, "initial-state_part_in_r²SCAN_eV": 0.24, "final-state_part_in_r²SCAN_eV": -0.33}], "in_r²SCAN": {"bader_charge_without_and_with_the_hole_e": [-1.61, -0.94], "correction_for_the_hole's_images_already_included_eV": 1.92}}, {"line": "O 1s", "atom": "O4", "which_is": "surface O bonded to Si, and to Ru of the species", "atoms_like_it_with_itself": 1, "bond_lengths_ang": {"Si": [1.6], "species Ru": [2.04]}, "height_over_the_clean_face's_outermost_heavy_atom_ang": -0.2, "binding_energy_eV": {"r²SCAN": 535.81, "HSE06": 535.73, "PBEsol": 536.0}, "shifts": [{"from": "the substrate's own line", "eV": {"r²SCAN": -2.17, "HSE06": -2.23, "PBEsol": -1.94}, "initial-state_part_in_r²SCAN_eV": -1.35, "final-state_part_in_r²SCAN_eV": -0.82}], "in_r²SCAN": {"bader_charge_without_and_with_the_hole_e": [-1.4, -0.82], "correction_for_the_hole's_images_already_included_eV": 2.0}}], "agreement_of_the_functionals": {"shifts_whose_sign_they_agree_on": 3, "shifts_whose_sign_they_disagree_on": 0, "other_shifts_within_0.1_eV_of_zero_in_one_or_more": 1, "their_mean_span": "0.23 eV, or 21% of the shifts' mean size"}, "clean_face's_top_atoms'_binding_energies_in_r²SCAN_eV": ["O bonded to H and Si, 0.3 Å deep: 538.52", "O bonded to 2 Si, 1.3 Å deep: 538.13", "O bonded to 2 Si, 1.9 Å deep: 538.04", "O bonded to 2 Si, 2.9 Å deep: 537.98"], "structure": {"about": "In Å, with z along the outward normal. The atoms with lines are numbered, and the rest of the species and the slab's nearest atoms follow.", "cell_ang": [[12.857, 0.0, 0.0], [-2.052, 12.692, 0.0], [0.0, 0.0, 20.0]], "atoms": ["Ru1 0.00 0.00 0.00", "O2 1.63 -1.44 -0.26", "O3 -1.10 -0.34 -2.07", "O4 -1.44 1.42 -0.25", "H 0.41 0.27 1.51", "H 2.46 -1.26 0.21", "Si -1.92 1.06 -1.73", "Si -1.27 -1.93 -2.35", "Si 1.70 -2.10 -1.79", "H 1.39 2.26 0.76", "O -3.47 0.68 -2.00", "O 0.21 -2.56 -2.17", "O -1.77 -2.16 -3.87", "O 1.80 1.92 -0.04", "O 2.28 -0.99 -2.80", "O -1.47 2.18 -2.83", "O 2.61 -3.42 -1.82", "O -2.29 -2.66 -1.34", "H -1.74 4.38 0.24", "O 0.54 3.58 -1.74", "O -0.21 -0.56 -5.29", "Si -0.63 3.55 -2.86", "Si -1.52 -1.51 -5.32", "Si 3.11 0.41 -2.86", "O 4.28 0.42 -1.75"]}, "run_times": ["the ground state of a slab in VASP, in PBEsol and then r²SCAN and then HSE06, with its answer to a field (113 atoms): 2,935 s on 16 vCPUs (Intel Xeon).", "a core hole of a slab in VASP, in PBEsol and then r²SCAN and then HSE06, 4 runs (113 atoms): 1,070 to 1,308 s each on 16 vCPUs (AMD EPYC, Intel Xeon)."]}